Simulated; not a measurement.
{"formula": "Pr2Mn2O3Se2", "space_group": "I4/mmm", "property": "infrared spectrum", "method": {"name": "r²SCAN, from the harmonic vibrations at Γ and the Born charges, with those charges from Berry phases, and with the electronic permittivity in HSE06", "program": "our DFT code", "known_error": "In our tests of r²SCAN on 200 measured infrared and Raman lines of 41 crystals, half of the frequencies were within 1.6% and nine in ten within 7%, soft ones worst, but no intensity was compared with a measurement; none of those tests used our PAW files with 4f in the core or was on a magnet."}, "notes": ["By symmetry, the optical modes are 2A1g + B1g + 3Eg, seen in Raman spectra alone; 4A2u + 5Eu, seen in infrared spectra alone; and B2u, seen in neither.", "Only a few kinds of bond are examined in naming a mode's motion, so it may also stretch others.", "The lines are at their harmonic, transverse frequencies. Stability away from Γ wasn't calculated. Intensities are areas, averaged over directions and for a mole of the formula as it's written. A relative one has the largest as 100, and is null where symmetry forbids the line. Brackets give the direction of the field that is absorbed. Only the main shares of the kinetic energy are given.", "The remaining notes are on the crystal's structure and ground state.", "Pr is calculated as trivalent, with its 4f electrons held in the core, so their moment and levels are left out. Its PAW file is pslibrary's, regenerated with an added f projector that was set by agreement with VASP.", "Pr's filled 4f level can really lie above the anions' bands, and narrow the gap greatly.", "r²SCAN can choose the wrong magnetic order, or give one to a crystal that really has none."], "caution": "Some of these results are doubtful; see the notes after them.", "structure": {"cell": {"a": 4.085, "c": 19.135}, "sites": [["Pr", "4e", 0, 0, 0.1874], ["Mn", "4c", 0, 0.5, 0], ["O", "2a", 0, 0, 0], ["O", "4d", 0, 0.5, 0.25], ["Se", "4e", 0, 0, 0.4001]], "relaxed_in": "r²SCAN", "starting_structure": "a calculated one from the Materials Project"}, "values": {"infrared_active_lines": 9, "strongest_line_cm-1": 342, "its_intensity_km_per_mol": 2740, "total_intensity_km_per_mol": 7242, "highest_polar_longitudinal_frequency_cm-1": 544, "lines": [{"frequency_cm-1": 56, "symmetry": "B2u", "relative_intensity": null, "raman_active": false, "kinetic_energy": "Mn 100%"}, {"frequency_cm-1": 61, "symmetry": "A2u (∥ c)", "relative_intensity": 5, "raman_active": false, "kinetic_energy": "Pr 42%, O 23%, Se 19%"}, {"frequency_cm-1": 61, "symmetry": "Eu (⊥ c)", "relative_intensity": 0, "raman_active": false, "kinetic_energy": "Mn 45%, Pr 39%"}, {"frequency_cm-1": 103, "symmetry": "Eg", "relative_intensity": null, "raman_active": true, "kinetic_energy": "Se 89%"}, {"frequency_cm-1": 111, "symmetry": "Eu (⊥ c)", "relative_intensity": 35, "raman_active": false, "kinetic_energy": "Se 62%, Mn 32%"}, {"frequency_cm-1": 126, "symmetry": "Eg", "relative_intensity": null, "raman_active": true, "kinetic_energy": "Pr 88%"}, {"frequency_cm-1": 157, "symmetry": "A2u (∥ c)", "relative_intensity": 11, "raman_active": false, "kinetic_energy": "Se 51%, Mn 36%"}, {"frequency_cm-1": 161, "symmetry": "A1g", "relative_intensity": null, "raman_active": true, "kinetic_energy": "Se 77%, Pr 23%"}, {"frequency_cm-1": 177, "symmetry": "Eu (⊥ c)", "relative_intensity": 2, "raman_active": false, "kinetic_energy": "Mn 90%"}, {"frequency_cm-1": 194, "symmetry": "A1g", "relative_intensity": null, "raman_active": true, "kinetic_energy": "Pr 77%, Se 23%"}, {"frequency_cm-1": 228, "symmetry": "A2u (∥ c)", "relative_intensity": 13, "raman_active": false, "kinetic_energy": "O 68%, Mn 28%"}, {"frequency_cm-1": 342, "symmetry": "Eu (⊥ c)", "relative_intensity": 100, "raman_active": false, "kinetic_energy": "O 91%"}, {"frequency_cm-1": 350, "symmetry": "B1g", "relative_intensity": null, "raman_active": true, "kinetic_energy": "O 100%"}, {"frequency_cm-1": 460, "symmetry": "Eu (⊥ c)", "relative_intensity": 58, "raman_active": false, "kinetic_energy": "O 86%", "motion": "stretches Mn–O"}, {"frequency_cm-1": 469, "symmetry": "Eg", "relative_intensity": null, "raman_active": true, "kinetic_energy": "O 99%"}, {"frequency_cm-1": 470, "symmetry": "A2u (∥ c)", "relative_intensity": 40, "raman_active": false, "kinetic_energy": "O 89%"}]}, "ground_state": {"method": "r²SCAN", "program": "our DFT code", "energy_above_hull_meV_per_atom": 0, "magnetic_order_without_4f_moments": "antiferromagnetic"}, "notes_on_the_results": {"notes": ["The field's k-mesh was a little too coarse. So HSE06's response is corrected by half of the change that PBEsol+U shows from that mesh to a converged one, since HSE06's electronic permittivity changed by about that share in our tests. Uncorrected, the mean electronic permittivity is 5.79. In our tests HSE06's electronic permittivity was 5% below the measured one in MnO, and 7 to 25% below PBEsol+U's in four oxides.", "The Born charges, as means over directions and each element's atoms, are 4.42 for Pr, 2.63 for Mn, −3.02 for O and −2.53 for Se. A line's dipole needn't follow from the mean Born charges, since their principal values run from 1.84 to 3.03 for Mn and from −3.53 to −1.38 for O.", "The remaining notes are on the crystal's structure and ground state.", "Without a U, the gap in r²SCAN of a compound with moments on an open d shell can be several times too narrow."]}, "run_times": {"this_property": ["Our DFT code, r²SCAN finite-difference Γ-point phonons with their ground state (9 atoms, 100 k-points, spin-polarised): 96 s on 16 vCPUs (AMD EPYC).", "Our DFT code, r²SCAN single point with Berry-phase polarisation, 8 runs (9 atoms, 7×7×7 k-mesh, spin-polarised): 27 to 65 s each on 4 vCPUs, summing to 6.3 min.", "Our DFT code, r²SCAN single point with Berry-phase polarisation, 5 runs (9 atoms, 7×7×7 k-mesh, spin-polarised): 29 to 43 s each on 16 vCPUs (AMD EPYC), summing to 2.8 min.", "Our DFT code, HSE06 single point (9 atoms, 25 k-points, spin-polarised): 56 s on 16 vCPUs (AMD EPYC).", "Our DFT code, HSE06 DFPT permittivity and Born charges with their ground state (9 atoms, 25 k-points, spin-polarised): 11 min on 16 vCPUs (AMD EPYC).", "Our DFT code, PBEsol+U single point, 2 runs (9 atoms, spin-polarised): 5 s (64 k-points) and 32 s (243 k-points) on 4 vCPUs.", "Our DFT code, PBEsol+U single point with band energies (9 atoms, 243 k-points, bands at 94 k-points, spin-polarised): 12 s on 16 vCPUs (AMD EPYC).", "Our DFT code, PBEsol+U single point with band energies, 2 runs (9 atoms, 243 k-points, spin-polarised): 27 s (bands at 30 k-points) and 35 s (bands at 34 k-points) on 4 vCPUs (Intel Xeon).", "Our DFT code, PBEsol+U DFPT permittivity and Born charges with their ground state (9 atoms, 25 k-points, spin-polarised): 1.9 min on 4 vCPUs (Intel Xeon).", "Our DFT code, PBEsol+U DFPT permittivity and Born charges with their ground state (9 atoms, 100 k-points, 240-point k-mesh for the field's response in a reduced basis, 400-point k-mesh for the sum of the electric susceptibility, spin-polarised): 4.2 min on 16 vCPUs (AMD EPYC).", "Together these used 6.1 vCPU-hours."]}}